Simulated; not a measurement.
{"formula": "BaAs2O6", "space_group": "C2/c", "property": "point defect", "of": {"defect": "interstitial Ba"}, "method": {"name": "HSE06 supercell at one k-point, with the atoms held where r²SCAN left them after a search in PBEsol, and corrected for its size", "program": "VASP 6.6.1, with our DFT code for the band gap and the permittivities, and pydefect 0.10.1 for the correction", "known_error": "This sort of defect wasn't checked systematically, but donors' levels deeper than 0.1 eV were 0.3 eV from measured ones on average, and anion vacancies' 0.5 eV."}, "notes": ["Charges from +2 to 0 were calculated, in a supercell of 72 atoms whose images lie 9.8 Å apart. There, at one mean-value k-point, away from Γ, VASP relaxed seven defect structures with PBEsol, and then, with r²SCAN, the best at each charge that the defect held. A relaxation stops, often at its first step in the second functional, once it is predicted to gain under 4 meV more in the first or 8 meV in the second, and that gain is counted. One that runs out of steps may have up to 50 meV left. The size correction (after Kumagai and Oba) uses a static permittivity of 9.1 to 10.0 by axis.", "Only its likeliest places were calculated, so a lower one may have been missed. Only the nearest neighbours are listed, so longer bonds may be left out.", "The remaining notes are on the crystal's structure and ground state.", "A real form can lie above another if it is made at high pressure or temperature. DFT can also misrank two forms, as r²SCAN puts rutile above anatase, and hcp Co above bcc.", "The gap in r²SCAN is typically 20 to 30% too narrow, by our tests."], "caution": "Some of these results are doubtful; see the notes after them.", "values": {"host_band_gap_eV": 5.0, "stable_charges": [2, 0], "further_charges_may_be_stable": true, "transition_levels": [{"charges": "+2/0", "above_valence_band_eV": 3.01, "below_conduction_band_eV": 2.0}]}, "structure": {"cell": {"a": 7.358, "b": 17.848, "c": 4.991, "beta": 128.47}, "sites": [["Ba", "4e", 0, 0.1442, 0.25], ["As", "4e", 0, 0.5344, 0.25], ["As", "4e", 0, 0.6878, 0.25], ["O", "8f", 0.1443, 0.2678, 0.6459], ["O", "8f", 0.1776, 0.4695, 0.6059], ["O", "8f", 0.1834, 0.3844, 0.0374]], "relaxed_in": "r²SCAN", "starting_structure": "a calculated one from the Materials Project"}, "ground_state": {"method": "r²SCAN", "program": "our DFT code", "energy_above_hull_meV_per_atom": 10, "magnetic_order": "none"}, "notes_on_the_results": {"notes": ["VASP then ran HSE06 on three of the defect's structures and on the perfect cell, with the atoms held. Those are the states that were stable in r²SCAN or might become so, and the hybrid hasn't tested any other charge. The valence-band top is the perfect cell's highest level, moved by r²SCAN's step from its k-point to the true top, and the gap of 5.0 eV is HSE06's by our DFT code.", "As the Fermi level rises through the gap, the defect's charge goes from +2 to 0. (+2/0) lies 3.01 eV above the valence-band top and 2.00 eV below the conduction-band bottom. It takes more than one electron at once (negative U), and there the charge +1 lies 0.55 eV higher. No negative state was found to be stable in the gap.", "Counting from the valence-band top, the study from r²SCAN's energies, in the same gap, has (+2/0) at 2.94 eV.", "At a charge of +2, it has 6 O at 2.53 to 2.64 Å. At a charge of 0, it has 6 O at 2.50 to 2.77 Å and 1 As at 2.94 Å, and 3 O atoms have moved 0.6 to 0.8 Å away from it.", "At a charge of 0 at least one starting structure didn't settle, or rearranged the whole cell, and is left out. No run was made at a negative charge, since the search stops where PBEsol shows no level of the defect's own for more electrons, so such a state isn't ruled out.", "HSE06 often makes so wide a gap too narrow, by a few tenths of an eV or, in the widest, by over 2 eV, so levels may lie further from one edge or both than is given, and one just inside the true gap may be missed.", "The remaining notes are on the crystal's structure and ground state.", "The crystal lies 10 meV per atom above another structure of this formula, one built by analogy with a form of SrAs₂O₆, in space group P6_3/mcm."]}, "run_times": {"this_property": ["Our DFT code, r²SCAN single point (18 atoms, 36 k-points): 9 s on 4 vCPUs (AMD EPYC).", "Our DFT code, HSE06 single point (18 atoms, 24 k-points): 38 s on 16 vCPUs (AMD EPYC).", "Our DFT code, r²SCAN single point with band energies (18 atoms, 72 k-points, bands at 4 k-points): 16 s on 4 vCPUs (AMD EPYC).", "Our DFT code, r²SCAN DFPT Γ-point phonons, permittivity and Born charges with their ground state (18 atoms, 36 k-points, further k-points of its own for the field's response): 40 s on 16 vCPUs (AMD EPYC).", "pydefect, finite-size charge corrections, 9 runs: 2 s each on 4 vCPUs (Intel Xeon), summing to 18 s.", "Its runs, timed or not, include those on the perfect crystal, and the semilocal search for the defect's structures."]}}